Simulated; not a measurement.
{"formula": "EuIrGe2", "space_group": "Cmcm", "property": "phonon spectrum", "method": {"name": "harmonic phonons by finite displacements in r²SCAN", "program": "The DFT code for the forces and phonopy 4.13 for the interpolation, with our own scripts for the force constants and sums", "known_error": "In our tests on crystals that r²SCAN makes magnetic metals, the highest optical frequency at Γ, without any longitudinal shift, was typically 4% from the measured one and at worst 19% (12 crystals), but it gave a stable ferromagnet (hcp Co) a large imaginary mode in two programs."}, "notes": ["The force constants are from frozen waves at 10 distinct wavevectors, on a superlattice that is at least 12 Å across.", "Its magnetic state has less symmetry than its space group, as has any distortion that comes with it, which can split modes, and where it makes two kinds of one named point, the softer is listed.", "The electrons are smeared by 0.15 eV, which weakens any anomaly that comes from the Fermi surface.", "The sums over the modes are given whether or not the crystal survives to each temperature, and leave out anharmonicity, thermal expansion, the electrons' part and the spins' part.", "The k-points can move a metal's low modes far: in our tests a denser mesh raised one by half in one metal, and made a large imaginary one real in another.", "An instability that the Fermi surface causes between the calculated wavevectors could be missed, as could a weak one to a uniform strain.", "The Debye temperature is that of a Debye spectrum with the same mean frequency, and can lie far from the usual one, which rests on the sound waves.", "The dispersion's lines are in the reciprocal axes of the conventional cell, and run from Γ up to the wave that doubles the primitive cell. A point with * is interpolated, which is least sure for the lowest branches, and can make a real mode imaginary. The moments make some equivalent directions unlike. Each line is only one of those, and its indices don't say which.", "Wavevectors q are in the reciprocal axes of the conventional cell. After ≡ comes the shortest equivalent one.", "The values leave out spin–orbit coupling.", "The remaining notes are on the crystal's structure and ground state.", "r²SCAN puts Eu's filled 4f levels too high, which narrows the gap of a compound of divalent Eu or closes it, and its volume can be 5% too small. It also binds trivalent Eu too weakly, by about 0.6 eV for each Eu atom beyond its usual error, in our test against measurement.", "r²SCAN can choose the wrong magnetic order in a metal."], "structure": {"cell": {"a": 4.43, "b": 17.299, "c": 4.281}, "sites": [["Eu", "4c", 0, 0.1068, 0.25], ["Ir", "4c", 0, 0.3199, 0.25], ["Ge", "4c", 0, 0.4588, 0.25], ["Ge", "4c", 0, 0.7518, 0.25]], "relaxed_in": "r²SCAN", "starting_structure": "a calculated one from the Materials Project"}, "values": {"has_imaginary_modes": false, "highest_frequency_cm-1": 255, "optical_frequencies_at_gamma_cm-1": [44, 68, 68, 69, 79, 88, 90, 98, 103, 110, 122, 138, 167, 185, 191, 194, 210, 227, 230, 242, 254], "frequencies_at_zone_boundary_cm-1": {"q = (1, 0, 0) ≡ (0, 1, 0)": [27, 30, 45, 47, 55, 70, 78, 80, 81, 90, 101, 106, 108, 112, 122, 167, 190, 194, 201, 209, 226, 227, 242, 255], "q = (0, 0, 1/2)": [49, 49, 54, 54, 82, 82, 83, 83, 84, 84, 98, 98, 116, 116, 150, 150, 186, 186, 209, 209, 217, 217, 237, 237], "q = (1, 0, 1/2) ≡ (0, 1, 1/2)": [50, 50, 51, 51, 82, 82, 83, 83, 86, 86, 96, 96, 126, 126, 148, 148, 186, 186, 210, 210, 216, 216, 236, 236], "q = (1/2, 1/2, 0)": [57, 59, 60, 63, 75, 80, 85, 85, 86, 88, 95, 97, 105, 123, 129, 180, 181, 190, 203, 207, 227, 227, 227, 252], "q = (1/2, 1/2, 1/2)": [68, 68, 73, 73, 75, 75, 83, 83, 93, 93, 108, 108, 133, 133, 155, 155, 170, 170, 192, 192, 226, 226, 239, 239]}, "dispersion_cm-1": {"(ζ, 0, 0)": {"ζ = 0": [0, 0, 0, 44, 68, 68, 69, 79, 87, 91, 98, 103, 110, 122, 138, 167, 185, 191, 194, 210, 227, 230, 242, 254], "ζ = 1/4*": [32, 33, 56, 64, 69, 77, 78, 82, 87, 90, 94, 101, 105, 116, 137, 170, 186, 192, 196, 215, 217, 230, 238, 253], "ζ = 1/2*": [56, 57, 60, 68, 75, 81, 83, 86, 87, 87, 95, 96, 106, 121, 130, 180, 181, 190, 202, 208, 227, 227, 227, 252], "ζ = 3/4*": [41, 49, 55, 57, 61, 75, 81, 85, 90, 93, 99, 105, 108, 114, 117, 169, 192, 194, 195, 215, 221, 226, 238, 254], "ζ = 1": [27, 30, 45, 47, 55, 70, 78, 80, 81, 90, 101, 106, 108, 112, 122, 167, 190, 194, 201, 209, 226, 227, 242, 255]}, "(0, ζ, 0)": {"ζ = 0": [0, 0, 0, 44, 68, 68, 69, 79, 87, 91, 98, 103, 110, 122, 138, 167, 185, 191, 194, 210, 227, 230, 242, 254], "ζ = 1/4*": [9, 9, 21, 44, 63, 66, 72, 82, 86, 90, 98, 103, 110, 122, 134, 167, 188, 191, 194, 210, 227, 230, 242, 254], "ζ = 1/2*": [17, 17, 41, 46, 59, 59, 75, 84, 86, 89, 99, 104, 111, 122, 124, 167, 191, 194, 194, 210, 227, 228, 242, 255], "ζ = 3/4*": [24, 26, 46, 51, 56, 59, 77, 82, 85, 89, 100, 106, 112, 114, 122, 167, 190, 194, 199, 209, 227, 227, 242, 255], "ζ = 1": [27, 30, 45, 47, 55, 70, 78, 80, 81, 90, 101, 106, 108, 112, 122, 167, 190, 194, 201, 209, 226, 227, 242, 255]}, "(0, 0, ζ)": {"ζ = 0": [0, 0, 0, 44, 68, 68, 69, 79, 87, 91, 98, 103, 110, 122, 138, 167, 185, 191, 194, 210, 227, 230, 242, 254], "ζ = 1/8*": [11, 18, 31, 50, 67, 67, 67, 78, 90, 93, 97, 101, 108, 121, 136, 168, 187, 190, 191, 210, 226, 231, 240, 253], "ζ = 1/4*": [23, 34, 54, 63, 67, 69, 71, 77, 91, 93, 97, 99, 108, 117, 134, 171, 180, 191, 192, 209, 223, 230, 236, 248], "ζ = 3/8*": [36, 47, 56, 59, 76, 79, 83, 84, 86, 86, 91, 107, 109, 115, 136, 166, 178, 191, 199, 211, 218, 226, 234, 242], "ζ = 1/2": [49, 49, 54, 54, 82, 82, 83, 83, 84, 84, 98, 98, 116, 116, 150, 150, 186, 186, 209, 209, 217, 217, 237, 237]}}, "density_of_states": {"bin_width_cm-1": 20, "percent_of_modes": [0, 2, 8, 15, 20, 10, 6, 1, 6, 11, 5, 11, 4]}, "mean_frequency_cm-1": 131, "mean_frequency_by_element_cm-1": {"Eu": 86, "Ir": 116, "Ge": 161}, "debye_temperature_of_the_mean_frequency_K": 252, "widest_gap_cm-1": 0, "zero_point_energy_meV_per_atom": 24.4, "vibrational_free_energy_meV_per_atom": {"50 K": 23, "100 K": 17, "200 K": -8, "298 K": -44, "600 K": -199, "1000 K": -465}, "vibrational_entropy_J_per_K_mol_atoms": {"50 K": 6.2, "100 K": 16.3, "200 K": 30.8, "298 K": 40.2, "600 K": 57.2, "1000 K": 69.9}, "isochoric_heat_capacity_J_per_K_mol_atoms": {"50 K": 10.6, "100 K": 18.4, "200 K": 22.8, "298 K": 24.0, "600 K": 24.7, "1000 K": 24.9}, "isochoric_specific_heat_at_298_K_J_per_g_K": 0.196, "mean_on_site_force_constant_N_per_m": {"Eu": 71, "Ir": 197, "Ge": 129}, "rms_displacement_along_one_axis_at_298_K_Å": {"Eu": 0.095, "Ir": 0.088, "Ge": 0.099}, "rms_displacement_along_one_axis_at_0_K_Å": {"Eu": 0.037, "Ir": 0.032, "Ge": 0.043}, "rms_displacement_by_axis_at_298_K_Å": {"Eu": {"a": 0.095, "b": 0.092, "c": 0.097}, "Ir": {"a": 0.091, "b": 0.08, "c": 0.091}, "Ge": {"a": 0.114, "b": 0.088, "c": 0.092}}}, "ground_state": {"method": "r²SCAN", "program": "dft", "energy_above_hull_meV_per_atom": 0, "magnetic_order": "antiferromagnetic"}, "notes_on_the_results": {"notes": ["The zone's boundary is listed only where a wave doubles the cell. The softest mode there has 44% of its kinetic energy on Ir, 32% on Ge and 24% on Eu, and moves the atoms mostly along a.", "The spectrum has no gap wider than 6 cm⁻¹.", "The forces are those of its calculated antiferromagnetic order at 0 K."]}, "run_times": {"this_property": ["r²SCAN single point, 65 runs (spin-polarised): from 63 s (16 atoms, 336 k-points) to 10 min (32 atoms, 168 k-points) on 16 vCPUs, summing to 5.0 h.", "r²SCAN single point, 24 runs (64 atoms, 84 k-points, spin-polarised): 6.0 to 18 min each on 32 vCPUs (Intel Xeon), summing to 4.8 h.", "phonopy, phonon spectrum and thermal properties from given force constants (8 atoms): 1 s on 4 vCPUs (AMD EPYC).", "phonopy, phonon density of states from given force constants (8 atoms): 1 s on 4 vCPUs (AMD EPYC).", "phonopy, phonon dispersion from given force constants (8 atoms): 1 s on 4 vCPUs (AMD EPYC).", "Together these used 233 vCPU-hours."]}}